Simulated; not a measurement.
{"formula": "V2CoIr2CuAl2", "space_group": "P-4m2", "property": "relaxed structure and formation energy", "method": {"name": "r²SCAN", "program": "dft", "known_error": "On magnetic metals in our tests, it missed measured formation enthalpies by 0.08 eV per atom and volumes by 2% on average. Its competing phases and elements may have used any of our builds. Put on one zero, their energies agreed within 0.13 meV per atom in nine of ten, but about one magnetic run in fifty ended in another state."}, "notes": ["A learned potential took the relaxation's first steps, and DFT finished it. No distortion of lower symmetry was looked for, except any that an order of spins or orbitals brings, so the crystal may be unstable against one.", "The values with spin–orbit coupling rest on a further run, with no atom moved and the spins started along c. All the others leave it out.", "The hull is built from a list of measured and predicted phases of these elements, in the same method. Most of those were relaxed by a learned potential and then loosely by DFT, which in a few left the potential's cell as it was.", "In our tests the cohesive energies of 22 transition metals missed by 0.4 eV per atom on average, and a compound carries its elements' errors in proportion.", "The states at the Fermi level are averaged over about 0.1 eV.", "A label such as Ir1 counts that element's sites, in the structure's order.", "Our list of phases has no other structure of this formula, so none was compared.", "r²SCAN puts the magnetic metals Cr, Fe and Co too low in energy beside many of their compounds, so one that has been made can seem unstable, most of all where that element is among its competing phases. In our tests, the formation energies of CoSb, Co₂P, Zr₂Co, HfCo₂, FeGe, FeSi and Cr₃Si lay about 0.1 to 0.2 eV per atom above measured ones, but those of Pt's alloys with Cr or Fe (CrPt₃, FePt, FePt₃ and Fe₃Pt) lay about as far below.", "r²SCAN can give a metal moments that are too large, or that the real one lacks, and can choose the wrong order."], "values": {"formation_energy_eV_per_atom": -0.584, "energy_above_hull_meV_per_atom": 55, "cohesive_energy_eV_per_atom": 5.51, "band_gap_eV": 0.0, "states_at_fermi_level_per_eV_per_atom": 0.28, "unenhanced_sommerfeld_coefficient_mJ_per_K2_per_mol_of_atoms": 0.65, "density_g_per_cm3": 10.49, "volume_Å3_per_atom": 13.11, "magnetic_order": "ferromagnetic", "kind_of_order_is_decided_in_this_method": true, "net_moment_μB_per_formula_unit": 2.33, "formation_energy_with_spin_orbit_eV_per_atom": -0.58, "band_gap_with_spin_orbit_eV": 0.0, "states_at_fermi_level_with_spin_orbit_per_eV_per_atom": 0.28, "dimensions_of_bonding": 3, "is_polar": false, "nearest_neighbours_Å": {"V–Co": 2.56, "V–Ir": 2.56, "Cu–Al": 2.57, "Ir–Al": 2.57}, "neighbours": {"V": "2 Co at 2.56 Å, 4 Ir (2 at 2.56 and 2 at 2.59 Å), 2 Cu at 2.59 Å and 6 Al (1 at 2.95, 4 at 2.97 and 1 at 3.00 Å)", "Co": "4 V at 2.56 Å, 4 Al at 2.57 Å and 6 Ir (4 at 2.97 and 2 at 2.98 Å)", "Ir1": "4 V at 2.56 Å, 4 Al at 2.57 Å, 4 Co at 2.97 Å and 2 Cu at 2.98 Å", "Ir2": "4 Al at 2.57 Å, 4 V at 2.59 Å, 4 Cu at 2.97 Å and 2 Co at 2.98 Å", "Cu": "4 Al at 2.57 Å, 4 V at 2.59 Å and 6 Ir (4 at 2.97 and 2 at 2.98 Å)", "Al": "4 Ir at 2.57 Å, 2 Cu at 2.57 Å, 2 Co at 2.57 Å and 6 V (1 at 2.95, 4 at 2.97 and 1 at 3.00 Å)"}, "lowest_mixture_of_other_formulas": [{"formula": "CoIr5Al6", "space_group": "Cmmm", "share_of_atoms": 0.429, "formation_energy_eV_per_atom": -0.97, "structure_is_from": "Alexandria"}, {"formula": "V3Ir", "space_group": "Pm-3n", "share_of_atoms": 0.286, "formation_energy_eV_per_atom": -0.563, "structure_is_from": "the Materials Project"}, {"formula": "Co2VAl", "space_group": "Fm-3m", "share_of_atoms": 0.143, "formation_energy_eV_per_atom": -0.439, "structure_is_from": "the Materials Project"}, {"formula": "Cu", "share_of_atoms": 0.125}, {"formula": "Co", "share_of_atoms": 0.018}], "energy_above_that_mixture_meV_per_atom": 55}, "structure": {"cell": {"a": 4.198, "c": 5.951}, "sites": [["V", "2g", 0, 0.5, 0.2459], ["Co", "1a", 0, 0, 0], ["Ir", "1b", 0.5, 0.5, 0], ["Ir", "1d", 0, 0, 0.5], ["Cu", "1c", 0.5, 0.5, 0.5], ["Al", "2g", 0, 0.5, 0.7498]], "relaxed_in": "r²SCAN", "before_relaxation": {"source": "a calculated one from the Open Quantum Materials Database", "space_group": "P-4m2", "cell": {"a": 4.222, "c": 5.978}, "sites": [["V", "2g", 0, 0.5, 0.2457], ["Co", "1a", 0, 0, 0], ["Ir", "1b", 0.5, 0.5, 0], ["Ir", "1d", 0, 0, 0.5], ["Cu", "1c", 0.5, 0.5, 0.5], ["Al", "2g", 0, 0.5, 0.7508]]}}, "notes_on_the_results": {"notes": ["The formation energy is relative to bcc V, ferromagnetic fcc Co (lower in r²SCAN than its usual form), fcc Ir, fcc Cu and fcc Al.", "Its electrons could fill whole bands, but these overlap the next by at least 0.83 eV."]}, "run_times": {"relaxation_and_ground_state": ["The learned potential PET-OMat, first guess at the structure, which DFT may not use (8 atoms): 11 s on 4 vCPUs (AMD EPYC).", "r²SCAN single point, 11 runs: from 16 s (8 atoms, 96 k-points, spin-polarised) to 71 s (8 atoms, 1,152 k-points, spin-polarised) on 4 vCPUs (Intel Xeon), summing to 6.9 min.", "r²SCAN single point, 5 runs (spin-polarised): from 25 s (16 atoms, 250 k-points, light settings) to 79 s (32 atoms, 288 k-points) on 16 vCPUs, summing to 3.8 min.", "r²SCAN relaxation (8 atoms, 392 k-points, spin-polarised, 4 steps): 13 s on 16 vCPUs (Intel Xeon).", "r²SCAN single point with band energies (8 atoms, 1,152 k-points, bands at 207 k-points, spin-polarised): 25 s on 16 vCPUs (Intel Xeon).", "r²SCAN single point with density of states (8 atoms, 245 k-points, 1,960-point k-mesh for the density of states, spin-polarised): 21 s on 16 vCPUs (Intel Xeon).", "r²SCAN+SOC single point with density of states (8 atoms, 245 k-points, 1,960-point k-mesh for the density of states): 22 s on 16 vCPUs (AMD EPYC).", "Together these used 1.8 vCPU-hours."]}}